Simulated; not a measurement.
{"formula": "Sc2Ni2Zn", "space_group": "P4/mbm", "property": "Bader charges", "method": {"name": "r²SCAN, with Bader's analysis of the density", "program": "our DFT code", "known_error": "In our tests on over 100 crystals, our DFT code's and VASP's mean charges of an element differed by 0.01 e in the median, and by about 0.3 e at most, in perchlorates, where our DFT code's match a calculation with all the electrons."}, "notes": ["A Bader charge is not an oxidation state: in a salt it's usually smaller, and in an alloy it also counts how the atoms share the space.", "Our own script averages the atoms' charges, and gives any maximum of the density on a bond between two like atoms of a non-metal or metalloid to those atoms.", "Electrons between the atoms, as in an electride, count as an atom's unless the density has a maximum there."], "structure": {"cell": {"a": 6.791, "c": 3.423}, "sites": [["Sc", "4g", 0.1757, 0.6757, 0], ["Ni", "4h", 0.3745, 0.8745, 0.5], ["Zn", "2b", 0, 0, 0.5]], "relaxed_in": "r²SCAN", "starting_structure": "a calculated one from the Alexandria database"}, "values": {"mean_charges_e": {"Sc": 1.51, "Ni": -1.24, "Zn": -0.54}, "mean_basin_volumes_Å3": {"Sc": 11.0, "Ni": 18.8, "Zn": 19.4}}, "ground_state": {"method": "r²SCAN", "program": "our DFT code", "energy_above_hull_meV_per_atom": 67, "magnetic_order": "none"}, "notes_on_the_results": {"notes": ["The remaining notes are on the crystal's structure and ground state.", "The crystal lies 67 meV per atom above another structure of this formula, one from OQMD in space group Immm."]}, "run_times": {"this_property": ["Our DFT code, r²SCAN single point with Bader charges (10 atoms, 500 k-points): 54 s on 4 vCPUs (Intel Xeon)."]}}